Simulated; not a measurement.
{"formula": "LiSb3O4Br2", "space_group": "Amm2", "property": "Bader charges", "method": {"name": "r²SCAN, with Bader's analysis of the density", "program": "our DFT code", "known_error": "In our tests on over 100 crystals, our DFT code's and VASP's mean charges of an element differed by 0.01 e in the median, and by about 0.3 e at most, in perchlorates, where our DFT code's match a calculation with all the electrons."}, "notes": ["A Bader charge is not an oxidation state: in a salt it's usually smaller, and in an alloy it also counts how the atoms share the space.", "Our own script averages the atoms' charges, and gives any maximum of the density on a bond between two like atoms of a non-metal or metalloid to those atoms.", "The values leave out spin–orbit coupling.", "The remaining notes are on the crystal's structure and ground state.", "The gap in r²SCAN is typically 20 to 30% too narrow, by our tests."], "values": {"mean_charges_e": {"Li": 0.92, "Sb": 1.92, "O": -1.32, "Br": -0.69}, "mean_basin_volumes_Å3": {"Li": 3.9, "Sb": 17.6, "O": 13.5, "Br": 32.7}}, "structure": {"cell": {"a": 5.343, "b": 5.354, "c": 12.328}, "sites": [["Li", "2a", 0, 0, 0], ["Sb", "2a", 0, 0, 0.3489], ["Sb", "2b", 0.5, 0, 0.5257], ["Sb", "2b", 0.5, 0, 0.8504], ["O", "8f", 0.2562, 0.243, 0.4358], ["Br", "2a", 0, 0, 0.6922], ["Br", "2b", 0.5, 0, 0.1808]], "relaxed_in": "r²SCAN", "starting_structure": "a calculated one, made by putting other elements into a structure from the Materials Project or the Crystallography Open Database and relaxing it with the learned potential PET-OMat"}, "ground_state": {"method": "r²SCAN", "program": "our DFT code", "energy_above_hull_meV_per_atom": 20, "magnetic_order": "none"}, "run_times": {"this_property": ["Our DFT code, r²SCAN single point with Bader charges (10 atoms, 200 k-points): 23 s on 4 vCPUs (Intel Xeon)."]}}